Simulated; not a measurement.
{"formula": "BP", "space_group": "F-43m", "property": "a dopant's or impurity's charge states, levels and formation energy", "of": {"defect": "Sr on B's site"}, "series": ["Guests on B's site in BP (F-43m)", "Sr on B's site in different crystals"], "results": {"r²SCAN": {"method": {"name": "r²SCAN supercell at one k-point, searched from several starting structures in PBEsol, corrected for its size, and set against HSE06's band edges, with the energies of the states that are stable or nearly so from a larger supercell of 128 atoms at four k-points", "program": "VASP 6.6.1 for the supercells and the alignment of the band edges, and our DFT code for the host's permittivities, gap in HSE06 and competing phases, with our own scripts for the search, the relaxations and the size correction", "known_error": "As it's run here, 23 levels of single acceptors were 0.20 eV from measured ones on average, or 48% of their mean depth, and mostly too deep. It gave no value for 1 more, which may be the harder ones. The tests of the method as it's run here weren't blind: the calculation, and our rules for which values count, were refined after results on those cases had been seen, though nothing was fitted to them. With earlier builds and no larger supercell, a blind test missed our pass mark on 15 acceptors, whose depths were 0.20 eV from measured ones on average (75% of the mean depth), and mostly too large. Formation energies were checked only for 8 interstitial 3d metals in Si, and were 0.43 eV (16%) from measured ones on average, and mostly too low.", "formation_energies": "They are VASP's, all lowered by 0.02 eV, which is our DFT code's difference from it on single points at a charge of 0, each with its own elements. That is because VASP's PAW files here are lighter."}, "values": {"host_band_gap_in_HSE06_eV": 1.96, "stable_charges": [1, 0, -1], "transition_levels": [{"charges": "+1/0", "above_valence_band_eV": 0.51, "below_conduction_band_eV": 1.45}, {"charges": "0/-1", "above_valence_band_eV": 1.18, "below_conduction_band_eV": 0.79}], "formation_energy_with_fermi_level_at_valence_band_top_eV": {"+1": 8.67, "0": 9.18, "-1": 10.36}, "formation_energy_with_fermi_level_in_mid_gap_eV": 9.18, "growth_for_these_energies": {"favours_the_defect": "most", "chemical_potentials_from_elements_at_0_K_eV": {"Sr": -1.94, "B": -0.44}, "in_equilibrium_with": ["solid SrP from the Materials Project"]}, "unpaired_electrons": {"+1": 0, "0": 1, "-1": 0}, "capture_of_a_carrier": {"check_of_the_relaxation_energy": {"method": "r²SCAN in VASP, on its own structures, corrected for each cell's size", "in_the_first_supercell_at_one_k_point_eV": 0.16, "in_128_atoms_with_four_k_points_eV": 0.08, "note": "If the defect's level is nearly degenerate, those four can hide a real Jahn–Teller distortion, and that cell's value may itself be too low."}, "doubt": "In r²SCAN a larger supercell with four k-points makes the relaxation energy 50% lower. If the defect's level is nearly degenerate, those four can hide a real Jahn–Teller distortion, and that cell's value may itself be too low. Neither cell's value is known to be right. This capture's own is the first cell's, so it and the distance, Huang–Rhys factor, barrier and emission that go with it can't be trusted. The zero-phonon line doesn't depend on it.", "charge_before": -1, "captures": "hole", "zero_phonon_line_eV": 1.17, "relaxation_energy_eV": 0.16, "mean_phonon_energy_meV": 52, "huang_rhys_factor": null, "classical_barrier_to_nonradiative_capture_eV": null, "emission_peak_if_radiative_eV": null, "emission_width_at_300_K_eV": null}}, "bader_charges": {"method": "Bader's partition of r²SCAN's density in our DFT code, on VASP's structures and spins, in units of e. They are usually much smaller than formal charges.", "by_the_cell's_charge": {"+1": {"guest": 1.21, "atom_that_it_replaces": 0.68, "nearest_neighbours": [{"element": "B", "count": 4, "mean_charge": 0.54, "in_the_perfect_crystal": 0.68}, {"element": "P", "count": 4, "mean_charge": -0.86, "in_the_perfect_crystal": -0.68}]}, "0": {"guest": 1.21, "atom_that_it_replaces": 0.68, "nearest_neighbours": [{"element": "B", "count": 4, "mean_charge": 0.53, "in_the_perfect_crystal": 0.68}, {"element": "P", "count": 4, "mean_charge": -0.84, "in_the_perfect_crystal": -0.68}]}, "−1": {"guest": 1.21, "atom_that_it_replaces": 0.68, "nearest_neighbours": [{"element": "B", "count": 4, "mean_charge": 0.51, "in_the_perfect_crystal": 0.68}, {"element": "P", "count": 6, "mean_charge": -0.8, "in_the_perfect_crystal": -0.68}]}}}, "second_code": {"method": "Our DFT code repeated the stable states in r²SCAN as single points on VASP's structures and spins, with its own PAW files and its own energies of the elements. It then searched each for a lower electronic state, with the spin free and the atoms held. The structures, the band edges, any change in a larger supercell and any hydrogen-like estimate are taken from the first calculation, so those aren't checked.", "levels_above_valence_band": {"(+1/0)": {"VASP_eV": 0.51, "dft_eV": 0.52, "difference_as_percent_of_the_gap": 0.3}, "(0/−1)": {"VASP_eV": 1.18, "dft_eV": 1.15, "difference_as_percent_of_the_gap": -1.4}}, "formation_energy_from_the_elements_in_mid_gap": {"VASP_eV": 7.7, "dft_eV": 7.68, "difference_as_percent": -0.3}, "search_by_charge": {"+1": "It found no state more than 0.05 eV lower.", "0": "It found no state more than 0.05 eV lower.", "−1": "It found no state more than 0.05 eV lower."}}, "g0w0": {"method": "Our DFT code ran G₀W₀ from r²SCAN, without spin–orbit coupling, on the host's own cell, with a k-mesh of 5×5×5, and on the defect's closed shells, with the supercell's 54 sites and one k-point. A closed shell's quasiparticle gives the level with the atoms held, and our own code corrects that for the cell's size, taking its charge as a point. VASP's energy of the relaxation that follows is added where an electron leaves, and subtracted where one arrives. A level that takes several electrons at once is the mean of its steps. These levels weren't converged in the cell's size or checked against measurements, and a d or f level can depend strongly on the functional from which G₀W₀ starts.", "host's_gap_eV": 2.15, "levels": {"(+1/0)": {"r²SCAN's_level_as_percent_of_HSE06's_gap": 26, "G₀W₀'s_level_above_its_valence_band_eV": 0.6, "as_percent_of_its_gap": 28, "steps": [{"from_charge": 1, "to_charge": 0, "G₀W₀'s_level_with_the_atoms_held_eV": 1.16, "r²SCAN's_relaxation_energy_eV": 0.19, "change_in_a_larger_supercell_eV": -0.37}]}, "(0/−1)": {"r²SCAN's_level_as_percent_of_HSE06's_gap": 60, "G₀W₀'s_level_above_its_valence_band_eV": 1.25, "as_percent_of_its_gap": 58, "steps": [{"from_charge": -1, "to_charge": 0, "G₀W₀'s_level_with_the_atoms_held_eV": 1.42, "r²SCAN's_relaxation_energy_eV": 0.16, "change_in_a_larger_supercell_eV": -0.33}]}}}}, "HSE06": {"method": {"name": "HSE06 supercell at one k-point, with the atoms relaxed from where r²SCAN left them after a search in PBEsol, and corrected for its size, with r²SCAN's changes of energy in a larger supercell of 128 atoms at four k-points", "program": "Our DFT code, after the semilocal runs in VASP 6.6.1, with our own scripts for the search, the relaxations and the size correction", "known_error": "As it's run here, 22 levels of single acceptors were 0.12 eV from measured ones on average, or 29% of their mean depth. It gave no value for 2 more, which may be the harder ones. The tests of the method as it's run here weren't blind: the calculation, and our rules for which values count, were refined after results on those cases had been seen, though nothing was fitted to them."}, "values": {"host_band_gap_eV": 1.96, "stable_charges": [1, 0, -1], "transition_levels": [{"charges": "+1/0", "above_valence_band_eV": 0.47, "below_conduction_band_eV": 1.49}, {"charges": "0/-1", "above_valence_band_eV": 1.07, "below_conduction_band_eV": 0.89}], "capture_of_a_carrier": {"check_of_the_relaxation_energy": {"method": "r²SCAN in VASP, on its own structures, corrected for each cell's size", "in_the_first_supercell_at_one_k_point_eV": 0.16, "in_128_atoms_with_four_k_points_eV": 0.08, "note": "If the defect's level is nearly degenerate, those four can hide a real Jahn–Teller distortion, and that cell's value may itself be too low."}, "doubt": "In r²SCAN a larger supercell with four k-points makes the relaxation energy 50% lower. If the defect's level is nearly degenerate, those four can hide a real Jahn–Teller distortion, and that cell's value may itself be too low. Neither cell's value is known to be right. This capture's own is the first cell's, so it and the distance, Huang–Rhys factor, barrier and emission that go with it can't be trusted. The zero-phonon line doesn't depend on it.", "charge_before": -1, "captures": "hole", "zero_phonon_line_eV": 1.07, "relaxation_energy_eV": 0.17, "mean_phonon_energy_meV": 53, "huang_rhys_factor": null, "classical_barrier_to_nonradiative_capture_eV": null, "emission_peak_if_radiative_eV": null, "emission_width_at_300_K_eV": null}}}, "DD-RSH-CAM": {"method": {"name": "DD-RSH-CAM supercell at one k-point, with the atoms relaxed from where r²SCAN left them after a search in PBEsol, and corrected for its size, with r²SCAN's changes of energy in a larger supercell of 128 atoms at four k-points", "program": "Our DFT code, after the semilocal runs in VASP 6.6.1, with our own scripts for the search, the relaxations and the size correction", "known_error": "As it's run here, 20 levels of single acceptors were 0.53 eV from measured ones on average, or 122% of their mean depth, and mostly too deep. We count that as a miss. It gave no value for 4 more, which may be the harder ones. The tests of the method as it's run here weren't blind: the calculation, and our rules for which values count, were refined after results on those cases had been seen, though nothing was fitted to them."}, "values": {"host_band_gap_eV": 1.95, "stable_charges": [1, 0, -1], "transition_levels": [{"charges": "+1/0", "above_valence_band_eV": 0.48, "below_conduction_band_eV": 1.47}, {"charges": "0/-1", "above_valence_band_eV": 1.07, "below_conduction_band_eV": 0.89}], "capture_of_a_carrier": {"check_of_the_relaxation_energy": {"method": "r²SCAN in VASP, on its own structures, corrected for each cell's size", "in_the_first_supercell_at_one_k_point_eV": 0.16, "in_128_atoms_with_four_k_points_eV": 0.08, "note": "If the defect's level is nearly degenerate, those four can hide a real Jahn–Teller distortion, and that cell's value may itself be too low."}, "doubt": "In r²SCAN a larger supercell with four k-points makes the relaxation energy 50% lower. If the defect's level is nearly degenerate, those four can hide a real Jahn–Teller distortion, and that cell's value may itself be too low. Neither cell's value is known to be right. This capture's own is the first cell's, so it and the distance, Huang–Rhys factor, barrier and emission that go with it can't be trusted. The zero-phonon line doesn't depend on it.", "charge_before": -1, "captures": "hole", "zero_phonon_line_eV": 1.07, "relaxation_energy_eV": 0.17, "mean_phonon_energy_meV": 53, "huang_rhys_factor": null, "classical_barrier_to_nonradiative_capture_eV": null, "emission_peak_if_radiative_eV": null, "emission_width_at_300_K_eV": null}}}}, "agreement": "The functionals r²SCAN, HSE06 and DD-RSH-CAM agree that this defect can turn positive (a donor level) or negative (an acceptor level), and that it is stable at a charge of +1, 0 and −1. A level counts here however deep it is, and needn't dope the crystal. Of the levels that can be compared, (0/−1) differs most: r²SCAN, HSE06 and DD-RSH-CAM put it 60%, 55% and 55% of the way up their gaps, and differ by 5% of the gap. These results aren't independent: the hybrids start from r²SCAN's structures and spins, or from each other's, and try no other charge, and r²SCAN takes HSE06's band edges.", "formation_energy_from_the_elements_in_mid_gap": {"about": "The guest comes from its element at 0 K, and any atom that it replaces returns to its own, so no compound limits their chemical potentials. The Fermi level is in the middle of HSE06's gap, and each method has its own lowest charge there. The elements have r²SCAN's structures and magnetic orders in each method, but for weak moments and moves worth under 0.05 eV, and any change that r²SCAN found in a larger supercell is added in each. Unless it's noted otherwise, the r²SCAN and rev-vdW-DF2 values are VASP's, shifted by our DFT code's difference from it on single points in r²SCAN. The HSE06 value comes from the same code and supercells as its levels, with no dispersion forces. The rev-vdW-DF2 value comes from single points in VASP on r²SCAN's structures and spins, at each charge within 0.5 eV of the lowest in r²SCAN. HSE06's and rev-vdW-DF2's formation energies haven't been checked against measurements.", "r²SCAN": {"program": "VASP, shifted towards our DFT code", "charge": 0, "energy_eV": 7.68}, "HSE06": {"program": "our DFT code", "charge": 0, "energy_eV": 7.79, "by_charge_with_fermi_level_at_valence_band_top_eV": {"+1": 7.32, "0": 7.79, "−1": 8.85}}, "rev-vdW-DF2": {"program": "VASP, shifted towards our DFT code", "charge": 0, "energy_eV": 7.26}, "agreement": {"on_the_sign": "they agree", "spread_eV": 0.53, "spread_as_percent_of_the_mean_size": 7}}, "explaining_quantities": {"about": "These are for the first supercell, and the charges that came out stable, except those whose energy is only an estimate. Each functional relaxes from the last one's structure, and stops once it's predicted to gain under 8 meV more (16 in r²SCAN, after its first step), so distances may be a few hundredths of an Å off its own minimum, or still the last one's. One k-point can split bonds that should be equal, by as much as 6% for a soft centre in a narrow gap, and so a splitting of that size doesn't show a real distortion. A guest's move off its site may be false too. Orbitals are Kohn–Sham ones at the supercell's one k-point, which misses the band edges, and count from that functional's own valence-band top with no correction for the cell's charge, so they aren't transition levels. The nearest atoms needn't all be bonded.", "host_band_edges_on_r²SCAN's_structure_with_the_mean_potentials_aligned": {"r²SCAN": {"valence_band_top_eV": 0.0, "conduction_band_bottom_eV": 1.44}, "HSE06": {"valence_band_top_eV": -0.38, "conduction_band_bottom_eV": 1.58}}, "host_static_permittivity_in_r²SCAN_principal_values": [8.8, 8.8, 8.8], "r²SCAN": {"moments_and_shares": "within VASP's atomic spheres", "nearest_atoms_of_the_replaced_atom_Å": {"P": [1.96, 1.96, 1.97, 1.97]}, "by_charge": {"+1": {"nearest_atoms_Å": {"P": [2.44, 2.45, 2.64, 2.64, 2.98, 2.98], "B": [2.77, 2.77, 2.77, 2.78]}, "guest_off_its_site_Å": 0.83, "largest_move_of_a_host_atom_Å": 0.83, "the_cell's_moment_μB": 0, "highest_filled_orbital": {"eV": -0.03, "percent_on_the_guest": 16}, "lowest_empty_orbital": {"eV": 0.9, "percent_on_the_guest": 7}}, "0": {"nearest_atoms_Å": {"P": [2.46, 2.49, 2.65, 2.65, 3.01, 3.01], "B": [2.76, 2.77, 2.78, 2.78]}, "guest_off_its_site_Å": 0.83, "largest_move_of_a_host_atom_Å": 0.87, "the_cell's_moment_μB": 1, "moment_on_the_guest_μB": 0.02, "highest_filled_orbital": {"eV": 0.51, "percent_on_the_guest": 6}, "lowest_empty_orbital": {"eV": 1.15, "percent_on_the_guest": 7}}, "-1": {"nearest_atoms_Å": {"P": [2.52, 2.53, 2.65, 2.65, 3.03, 3.04], "B": [2.77, 2.77, 2.77, 2.78]}, "guest_off_its_site_Å": 0.83, "largest_move_of_a_host_atom_Å": 0.93, "the_cell's_moment_μB": 0, "highest_filled_orbital": {"eV": 0.75, "percent_on_the_guest": 6}, "lowest_empty_orbital": {"eV": 2.08, "percent_on_the_guest": 2}}}}, "HSE06": {"moments_and_shares": "Hirshfeld's and Voronoi's, in our DFT code", "nearest_atoms_of_the_replaced_atom_Å": {"P": [1.96, 1.96, 1.97, 1.97]}, "by_charge": {"+1": {"nearest_atoms_Å": {"P": [2.44, 2.45, 2.66, 2.66, 2.95, 2.95], "B": [2.75, 2.75, 2.75, 2.76]}, "guest_off_its_site_Å": 0.86, "largest_move_of_a_host_atom_Å": 0.84, "the_cell's_moment_μB": 0, "highest_filled_orbital": {"eV": -0.01, "percent_on_the_guest": 8}, "lowest_empty_orbital": {"eV": 1.45, "percent_on_the_guest": 3}}, "0": {"nearest_atoms_Å": {"P": [2.48, 2.48, 2.65, 2.66, 2.99, 2.99], "B": [2.76, 2.76, 2.76, 2.76]}, "guest_off_its_site_Å": 0.85, "largest_move_of_a_host_atom_Å": 0.88, "the_cell's_moment_μB": 1, "moment_on_the_guest_μB": 0.03, "highest_filled_orbital": {"eV": 0.6, "percent_on_the_guest": 3}, "lowest_empty_orbital": {"eV": 1.6, "percent_on_the_guest": 3}}, "-1": {"nearest_atoms_Å": {"P": [2.52, 2.53, 2.65, 2.65, 3.02, 3.02], "B": [2.76, 2.76, 2.76, 2.77]}, "guest_off_its_site_Å": 0.84, "largest_move_of_a_host_atom_Å": 0.94, "the_cell's_moment_μB": 0, "highest_filled_orbital": {"eV": 0.81, "percent_on_the_guest": 3}, "lowest_empty_orbital": {"eV": 2.63, "percent_on_the_guest": 0}}}}, "DD-RSH-CAM": {"moments_and_shares": "Hirshfeld's and Voronoi's, in our DFT code", "nearest_atoms_of_the_replaced_atom_Å": {"P": [1.96, 1.96, 1.97, 1.97]}, "by_charge": {"+1": {"nearest_atoms_Å": {"P": [2.45, 2.45, 2.65, 2.65, 2.95, 2.95], "B": [2.75, 2.75, 2.75, 2.76]}, "guest_off_its_site_Å": 0.86, "largest_move_of_a_host_atom_Å": 0.84, "the_cell's_moment_μB": 0, "highest_filled_orbital": {"eV": -0.03, "percent_on_the_guest": 8}, "lowest_empty_orbital": {"eV": 1.5, "percent_on_the_guest": 3}}, "0": {"nearest_atoms_Å": {"P": [2.48, 2.48, 2.65, 2.66, 2.98, 2.98], "B": [2.75, 2.76, 2.76, 2.76]}, "guest_off_its_site_Å": 0.86, "largest_move_of_a_host_atom_Å": 0.88, "the_cell's_moment_μB": 1, "moment_on_the_guest_μB": 0.03, "highest_filled_orbital": {"eV": 0.57, "percent_on_the_guest": 3}, "lowest_empty_orbital": {"eV": 1.65, "percent_on_the_guest": 3}}, "-1": {"nearest_atoms_Å": {"P": [2.53, 2.53, 2.65, 2.65, 3.01, 3.01], "B": [2.76, 2.76, 2.76, 2.76]}, "guest_off_its_site_Å": 0.85, "largest_move_of_a_host_atom_Å": 0.94, "the_cell's_moment_μB": 0, "highest_filled_orbital": {"eV": 0.76, "percent_on_the_guest": 3}, "lowest_empty_orbital": {"eV": 2.62, "percent_on_the_guest": 0}}}}}, "structure": {"host": {"relaxed_in": "r²SCAN", "relaxed_by": "our DFT code", "cell": {"a": 4.536}, "sites": [["B", "4a", 0, 0, 0], ["P", "4c", 0.25, 0.25, 0.25]], "starting_structure": "a measured one from the Crystallography Open Database"}, "defect_in_r²SCAN": {"supercell_vectors_Å": [[-6.804, 0.0, 6.804], [0.0, 6.804, 6.804], [-6.804, 6.804, 0.0]], "the_16_nearest_atoms_from_the_guest_by_charge_Å": {"+1": [["P", 1.67, 1.66, 0.62], ["P", -1.67, -1.68, 0.62], ["P", -1.18, 1.16, -2.05], ["P", 1.18, -1.18, -2.05], ["B", 2.34, 0.03, 1.47], ["B", 0.04, 2.34, 1.47], ["B", -2.35, -0.05, 1.47], ["B", -0.04, -2.36, 1.47], ["P", -1.11, 1.1, 2.54], ["P", 1.11, -1.12, 2.54], ["B", -2.26, 2.25, -0.85], ["B", 2.26, -2.27, -0.85], ["B", 2.31, 2.3, -0.98], ["B", -2.31, -2.32, -0.98], ["P", -1.12, 3.4, 0.28], ["P", -3.4, 1.11, 0.28]], "0": [["P", -1.67, -1.67, 0.69], ["P", 1.69, 1.69, 0.7], ["P", 1.19, -1.17, -2.06], ["P", -1.17, 1.18, -2.06], ["B", -2.32, -0.01, 1.49], ["B", 0.0, -2.33, 1.49], ["B", 2.34, 0.02, 1.49], ["B", 0.02, 2.35, 1.49], ["P", -1.11, 1.13, 2.56], ["P", 1.13, -1.11, 2.56], ["B", -2.25, 2.27, -0.85], ["B", 2.27, -2.25, -0.85], ["B", -2.29, -2.29, -0.95], ["B", 2.31, 2.3, -0.95], ["P", -3.39, 1.13, 0.29], ["P", 1.13, -3.39, 0.28]], "-1": [["P", 1.7, 1.69, 0.77], ["P", -1.69, -1.71, 0.77], ["P", -1.18, 1.17, -2.06], ["P", 1.18, -1.18, -2.05], ["B", 0.0, 2.32, 1.51], ["B", -2.32, 0.0, 1.51], ["B", 2.33, -0.01, 1.5], ["B", 0.01, -2.34, 1.5], ["P", -1.13, 1.13, 2.58], ["P", 1.13, -1.14, 2.57], ["B", -2.26, 2.26, -0.85], ["B", 2.27, -2.27, -0.85], ["B", 2.29, 2.28, -0.92], ["B", -2.28, -2.3, -0.92], ["P", -1.12, 3.39, 0.29], ["P", -3.39, 1.12, 0.29]]}}}, "notes": {"on all the methods": ["Charges from +3 to −1 were calculated, in a supercell of 54 atoms whose images lie 9.6 Å apart. There, at one mean-value k-point, away from Γ, VASP relaxed 54 defect structures with PBEsol, and then, with r²SCAN, the best at each charge that the defect held. A relaxation stops, often at its first step in the second functional, once it is predicted to gain under 4 meV more in the first or 8 meV in the second (16 after its first step), and that gain is counted. One that runs out of steps may have up to 50 meV left. The size correction (after Kumagai and Oba) uses a static permittivity of 8.8. Of the structures in PBEsol, 32 began from random distortions, at charges of +2, +1, 0 and −1. Where PBEsol left other forms near the best there, the lowest few were relaxed in r²SCAN too. Last, four in PBEsol began from the best structure of a nearby charge. That stage found no clearly lower state that is counted.", "This Sr has no valence electron left to give once the defect's charge is −1, so at +1 the further holes are on the host's atoms.", "At a charge of +1 and 0 the larger supercell changed the energy by far more than is usual, so the two cells may have relaxed to different structures, and the energies and levels there are less sure. The capture's numbers may then be far off, since its energy includes that change, and its relaxation is the first cell's.", "Only the nearest neighbours are listed, so longer bonds may be left out.", "Every value leaves out spin–orbit coupling, which in r²SCAN hardly changes the host's gap.", "The host was relaxed with its symmetry kept. On a coarser k-mesh that both codes took, VASP's gap with the supercell's PAW files differs from our DFT code's in HSE06 by −0.009 eV (−0.5%), and in DD-RSH-CAM by +0.012 eV (+0.6%).", "DD-RSH-CAM's share of exact exchange comes from the electronic permittivity in r²SCAN, and wasn't made self-consistent. Fitted to the screening in the random-phase approximation on r²SCAN's bands, its inverse range is 1.42 Å⁻¹.", "The search can still miss a lower structure. In 91 settled defects of a random sample, twelve further random starting structures at each charge that they held lowered the least energy at some Fermi level by over 0.1 eV in 11, in r²SCAN's first supercell. The median of those falls was 0.4 eV (17% of the gap), and the largest 1.9 eV. Counting unstable charges too, 27 of 424 states fell by over 0.1 eV. This record's values include no such further random structures.", "To scale any error here, 0.1 eV is 5.1% of this crystal's gap in HSE06. The tests and other runs of ours that the methods' notes cite mostly used earlier builds of the programs."], "on r²SCAN": ["Aligned by the mean electrostatic potential, HSE06's valence-band top lies 0.38 eV below r²SCAN's, and its conduction-band bottom 0.14 eV above r²SCAN's, whose gap is 1.44 eV with the supercell's settings. Unless it is said below, a deep level stays put while those edges move, so its depth changes by that edge's shift.", "With r²SCAN, VASP also relaxed the states that are stable or nearly so in a larger supercell, of 128 atoms whose images lie 12.8 Å apart, and corrected them likewise. That changed their energies by +0.90 eV at +1, +0.54 eV at 0 and +0.21 eV at −1. In that cell they and the perfect crystal were last relaxed with four k-points in place of one, which by itself changed their energies by up to 0.16 eV. One more state was run in that cell, but at a charge of +2, a carrier that was held in the first cell didn't stay localised there by our test, which can be too strict, so its energy is less sure. The results include those changes, while the structures and the relaxation that follows a capture are the first cell's. Any other charge takes the change of the nearest one that was repeated. Counting from the valence-band top, the first cell alone gave (+1/0) at 0.88 eV; (0/−1) at 1.50 eV. A still larger cell might move (+1/0), (0/−1) and the formation energy by up to as much again, either way.", "At a charge of −1, it has 6 P at 2.52 to 3.04 Å and 4 B at 2.77 Å, where B had 4 P at 1.96 Å, and lies 0.8 Å off the site, and 2 P atoms have moved 0.9 Å away from the defect's site, and two P have formed a bond of 2.46 Å. At a charge of 0, with one unpaired electron and 64% of the atoms' spin on two B and two P, it has 4 P at 2.46 to 2.65 Å and 4 B at 2.77 Å, where B had 4 P at 1.96 Å, and lies 0.8 Å off the site, and 2 P atoms have moved 0.9 Å away from the defect's site, and two P have formed a bond of 2.46 Å. At a charge of +1, it has 4 P at 2.44 to 2.64 Å and 4 B at 2.77 Å, where B had 4 P at 1.96 Å, and lies 0.8 Å off the site, and 2 P atoms have moved 0.8 Å away from the defect's site, and two P have formed a bond of 2.44 Å.", "At a charge of +3 it or the atoms near it can rearrange, but the best such structure that was found misses being stable by 0.80 eV where it comes nearest: it has 4 P at 2.52 to 2.69 Å and 3 B at 2.72 to 2.78 Å, where B had 4 P at 1.96 Å, and lies 0.7 Å off the site, and 3 P atoms have moved 0.6 to 0.8 Å away from the defect's site, and two P have formed a bond of 2.55 Å.", "At a charge of −1 the defect can capture a hole from the valence-band top, which frees 1.17 eV. The atoms then move, by 0.9 amu^½ Å in mass-weighted distance, and give 0.16 eV to phonons. By the forces that set off that motion, the phonons' mean energy is 52 meV. Any error in HSE06's gap passes into these energies. In our tests of an earlier version of this method in GaN, emission peaks were 0.15 to 0.9 eV too low, or 4 to 26% of its gap. In r²SCAN a larger supercell with four k-points makes the relaxation energy 50% lower. If the defect's level is nearly degenerate, those four can hide a real Jahn–Teller distortion, and that cell's value may itself be too low. Neither cell's value is known to be right. This capture's own is the first cell's, so it and the distance, Huang–Rhys factor, barrier and emission that go with it can't be trusted. The zero-phonon line doesn't depend on it.", "These numbers aren't settled, and are only for information. With the Fermi level at the valence-band top, the formation energy came out at 9.47 eV at a charge of +3 and 8.85 eV at +2.", "The supercell's shape and volume were held, and the strain around this Sr reaches its images, so the formation energies may be too high or too low.", "The chemical potentials rest on energies at 0 K in r²SCAN, by our DFT code, of the elements, the host and any competing phases, each relaxed within its symmetry and searched for lower magnetic states in small cells. Those phases were picked from lists of known and predicted crystals by earlier calculations and learned potentials' estimates, so one may have been missed. Unmeasured cells that seem to be only the host with a little of the guest weren't counted.", "The formation energy depends only on the difference between the two chemical potentials, and other pairs may give the same."], "on HSE06": ["Our DFT code then relaxed the perfect cell and five of the defect's structures in HSE06, on the same lattice. The perfect cell's atoms hardly moved. The valence-band top is the perfect cell's highest level, moved by HSE06's step from its k-point to the true top, and the gap of 2.0 eV is HSE06's by our DFT code.", "At each structure's end our DFT code searched for a lower electronic state, with the net spin free. The atoms were held in that search, so it can miss a state that is lower only once they have moved. For the states that count it found none more than 0.03 eV lower.", "With r²SCAN, VASP also relaxed the states that are stable or nearly so in a larger supercell, of 128 atoms whose images lie 12.8 Å apart, and corrected them likewise. That changed their energies by +0.90 eV at +1, +0.54 eV at 0 and +0.21 eV at −1. In that cell they and the perfect crystal were last relaxed with four k-points in place of one, which by itself changed their energies by up to 0.16 eV. One more state was run in that cell, but at a charge of +2, a carrier that was held in the first cell didn't stay localised there by our test, which can be too strict, so its energy is less sure. HSE06 wasn't run in that cell, and its energies at those charges are given the same changes. A still larger cell might move a level by up to as much again, either way. Any other charge takes the change of the nearest one that was repeated.", "As the Fermi level rises through the gap, the defect's charge goes from +1 to 0, then −1. (+1/0) lies 0.47 eV above the valence-band top and 1.49 eV below the conduction-band bottom. (0/−1) lies 1.07 eV above the valence-band top and 0.89 eV below the conduction-band bottom.", "Counting from the valence-band top, the study from r²SCAN's energies, in the same gap, has (+1/0) at 0.51 eV; (0/−1) at 1.17 eV.", "At a charge of −1, it has 6 P at 2.52 to 3.02 Å and 4 B at 2.76 Å, where B had 4 P at 1.96 Å, and lies 0.8 Å off the site, and 2 P atoms have moved 0.9 Å away from the defect's site, and two P have formed a bond of 2.46 Å. At a charge of 0, with one unpaired electron and 55% of the atoms' spin on three P and two B, it has 6 P at 2.48 to 2.99 Å and 4 B at 2.76 Å, where B had 4 P at 1.96 Å, and lies 0.9 Å off the site, and 2 P atoms have moved 0.9 Å away from the defect's site, and two P have formed a bond of 2.45 Å. At a charge of +1, it has 6 P at 2.44 to 2.95 Å and 4 B at 2.75 Å, where B had 4 P at 1.96 Å, and lies 0.9 Å off the site, and 2 P atoms have moved 0.8 Å away from the defect's site, and two P have formed a bond of 2.44 Å.", "The defect's own relaxation in HSE06 gained 0.02 eV at +3, 0.01 eV at +2, 0.01 eV at +1, 0.01 eV at 0 and 0.01 eV at −1.", "At a charge of −1 the defect can capture a hole from the valence-band top, which frees 1.07 eV. The atoms then move, by 1.0 amu^½ Å in mass-weighted distance, and give 0.17 eV to phonons. By the forces that set off that motion, the phonons' mean energy is 53 meV. Any error in HSE06's gap passes into these energies. This hybrid's light, as it's calculated here, wasn't checked against measurement. In r²SCAN a larger supercell with four k-points makes the relaxation energy 50% lower. If the defect's level is nearly degenerate, those four can hide a real Jahn–Teller distortion, and that cell's value may itself be too low. Neither cell's value is known to be right. This capture's own is the first cell's, so it and the distance, Huang–Rhys factor, barrier and emission that go with it can't be trusted. The zero-phonon line doesn't depend on it."], "on DD-RSH-CAM": ["Our DFT code then relaxed the perfect cell and five of the defect's structures in DD-RSH-CAM, on the same lattice. The perfect cell's atoms hardly moved. The valence-band top is the perfect cell's highest level, moved by DD-RSH-CAM's step from its k-point to the true top, and the gap of 2.0 eV is DD-RSH-CAM's by our DFT code. DD-RSH-CAM's share of exact exchange falls from 100% at short range to 11% at long range, which is the inverse of the crystal's electronic permittivity, and is half way between at 0.3 Å.", "At each structure's end our DFT code searched for a lower electronic state, with the net spin free. The atoms were held in that search, so it can miss a state that is lower only once they have moved. For the states that count it found none more than 0.03 eV lower.", "With r²SCAN, VASP also relaxed the states that are stable or nearly so in a larger supercell, of 128 atoms whose images lie 12.8 Å apart, and corrected them likewise. That changed their energies by +0.90 eV at +1, +0.54 eV at 0 and +0.21 eV at −1. In that cell they and the perfect crystal were last relaxed with four k-points in place of one, which by itself changed their energies by up to 0.16 eV. One more state was run in that cell, but at a charge of +2, a carrier that was held in the first cell didn't stay localised there by our test, which can be too strict, so its energy is less sure. DD-RSH-CAM wasn't run in that cell, and its energies at those charges are given the same changes. A still larger cell might move a level by up to as much again, either way. Any other charge takes the change of the nearest one that was repeated.", "As the Fermi level rises through the gap, the defect's charge goes from +1 to 0, then −1. (+1/0) lies 0.48 eV above the valence-band top and 1.47 eV below the conduction-band bottom. (0/−1) lies 1.07 eV above the valence-band top and 0.89 eV below the conduction-band bottom.", "Counting from the valence-band top, the study from r²SCAN's energies, in HSE06's gap of 2.0 eV, has (+1/0) at 0.51 eV; (0/−1) at 1.17 eV. That puts (+1/0) 1.45 eV and (0/−1) 0.79 eV below HSE06's conduction-band bottom.", "At a charge of −1, it has 6 P at 2.53 to 3.01 Å and 4 B at 2.76 Å, where B had 4 P at 1.96 Å, and lies 0.9 Å off the site, and 2 P atoms have moved 0.9 Å away from the defect's site, and two P have formed a bond of 2.45 Å. At a charge of 0, with one unpaired electron and 54% of the atoms' spin on three P and two B, it has 6 P at 2.48 to 2.98 Å and 4 B at 2.76 Å, where B had 4 P at 1.96 Å, and lies 0.9 Å off the site, and 2 P atoms have moved 0.9 Å away from the defect's site, and two P have formed a bond of 2.45 Å. At a charge of +1, it has 6 P at 2.45 to 2.95 Å and 4 B at 2.75 Å, where B had 4 P at 1.96 Å, and lies 0.9 Å off the site, and 2 P atoms have moved 0.8 Å away from the defect's site, and two P have formed a bond of 2.43 Å.", "The defect's own relaxation in DD-RSH-CAM gained 0.02 eV at +3, 0.01 eV at +2, 0.01 eV at +1, 0.01 eV at 0 and 0.01 eV at −1.", "At a charge of −1 the defect can capture a hole from the valence-band top, which frees 1.07 eV. The atoms then move, by 0.9 amu^½ Å in mass-weighted distance, and give 0.17 eV to phonons. By the forces that set off that motion, the phonons' mean energy is 53 meV. Any error in DD-RSH-CAM's gap passes into these energies. This hybrid's light, as it's calculated here, wasn't checked against measurement. In r²SCAN a larger supercell with four k-points makes the relaxation energy 50% lower. If the defect's level is nearly degenerate, those four can hide a real Jahn–Teller distortion, and that cell's value may itself be too low. Neither cell's value is known to be right. This capture's own is the first cell's, so it and the distance, Huang–Rhys factor, barrier and emission that go with it can't be trusted. The zero-phonon line doesn't depend on it."]}, "run_times": ["HSE06 single point, with a search for lower states, in our DFT code, 2 runs (54 atoms): 39 to 65 s each on 8 vCPUs (AMD EPYC, Intel Xeon).", "HSE06 relaxation, with a search for lower states, in our DFT code, 6 runs (54 atoms): 28 to 375 s each on 8 vCPUs (AMD EPYC, Intel Xeon).", "HSE06 band edges of the host in our DFT code (2 atoms): 4 s on 16 vCPUs (AMD EPYC).", "DD-RSH-CAM single point, with a search for lower states, in our DFT code, 2 runs (54 atoms): 41 to 71 s each on 8 vCPUs (AMD EPYC).", "DD-RSH-CAM relaxation, with a search for lower states, in our DFT code, 6 runs (54 atoms): 19 to 231 s each on 8 vCPUs (AMD EPYC, Intel Xeon).", "DD-RSH-CAM band edges of the host in our DFT code (2 atoms): 5 s on 16 vCPUs (AMD EPYC).", "HSE06 single point of a reference in our DFT code, 2 runs (1 to 12 atoms): 14 to 18 s each on 8 vCPUs (AMD EPYC, Intel Xeon).", "r²SCAN single point, with a search for lower states, in our DFT code, 4 runs (54 atoms): 16 to 101 s each on 8 vCPUs (AMD EPYC, Intel Xeon).", "r²SCAN single point of a reference in our DFT code, 2 runs (1 to 12 atoms): 3 to 5 s each on 8 vCPUs (AMD EPYC).", "G₀W₀ of the host in our DFT code (2 atoms): 12 s on 16 vCPUs (Intel Xeon).", "G₀W₀ of a doped supercell in our DFT code, 2 runs (54 atoms): 24 to 27 s each on 16 vCPUs (AMD EPYC)."]}